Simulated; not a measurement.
{"formula": "Sc2Cu3Ga", "space_group": "R-3m", "property": "Bader charges", "method": {"name": "r²SCAN, with Bader's analysis of the density", "program": "our DFT code", "known_error": "In our tests on over 100 crystals, our DFT code's and VASP's mean charges of an element differed by 0.01 e in the median, and by about 0.3 e at most, in perchlorates, where our DFT code's match a calculation with all the electrons."}, "notes": ["A Bader charge is not an oxidation state: in a salt it's usually smaller, and in an alloy it also counts how the atoms share the space.", "Our own script averages the atoms' charges, and gives any maximum of the density on a bond between two like atoms of a non-metal or metalloid to those atoms.", "Electrons between the atoms, as in an electride, count as an atom's unless the density has a maximum there."], "structure": {"cell": {"a": 5.082, "c": 12.278}, "sites": [["Sc", "6c", 0, 0, 0.3746], ["Cu", "9d", 0.5, 0, 0.5], ["Ga", "3a", 0, 0, 0]], "relaxed_in": "r²SCAN", "starting_structure": "a calculated one from the Alexandria database"}, "values": {"mean_charges_e": {"Sc": 1.49, "Cu": -0.79, "Ga": -0.61}, "mean_basin_volumes_Å3": {"Sc": 11.7, "Cu": 16.8, "Ga": 17.9}}, "ground_state": {"method": "r²SCAN", "program": "our DFT code", "energy_above_hull_meV_per_atom": 31, "magnetic_order": "none"}, "run_times": {"this_property": ["Our DFT code, r²SCAN single point with Bader charges (6 atoms, 1,024 k-points): 17 s on 4 vCPUs (AMD EPYC)."]}}